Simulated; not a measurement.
{"formula": "LiBaScCl6", "space_group": "P-31c", "property": "spin–orbit splittings at the band edges", "method": {"name": "r²SCAN with spin–orbit coupling", "program": "dft", "known_error": "In our tests on 11 semiconductors with no atom heavier than tellurium, r²SCAN's split-off energies were typically 5% under the measured ones (in Carrier and Wei, arXiv:cond-mat/0403409), while its gaps are usually too narrow, and its spin splittings have had only one test against measurement (Sakano et al., arXiv:1205.3005)."}, "notes": ["The bands, and so the gap, were made self-consistent with spin–orbit coupling, with no atom moved.", "The crystal has an inversion, which with time reversal keeps every level twofold, so no band's spins are split.", "Coordinates of k are in the reciprocal axes of the conventional cell.", "The remaining notes are on the crystal's structure and ground state.", "The gap of a halide in r²SCAN+rVV10 is typically 25 to 35% too narrow, by our tests."], "values": {"r²SCAN_gap_without_the_coupling_eV": 4.59, "r²SCAN_gap_with_the_coupling_eV": 4.56, "valence_top_at": "Γ", "conduction_bottom_at": "near k = (0.25, 0.25, 0.42)", "valence_spin_splitting_meV": 0, "valence_spin_splitting_coefficient_α_eV_Å": 0, "conduction_spin_splitting_meV": 0, "conduction_spin_splitting_coefficient_α_eV_Å": 0}, "structure": {"cell": {"a": 6.558, "c": 13.091}, "sites": [["Li", "2c", "1/3", "2/3", 0.25], ["Ba", "2b", 0, 0, 0], ["Sc", "2d", "2/3", "1/3", 0.25], ["Cl", "12i", 0.0062, 0.3768, 0.6402]], "relaxed_in": "r²SCAN+rVV10", "starting_structure": "a calculated one from the Alexandria database"}, "ground_state": {"method": "r²SCAN+rVV10", "program": "dft", "energy_above_hull_meV_per_atom": 33, "magnetic_order": "none"}, "notes_on_the_results": {"notes": ["Without the coupling, neither edge is a threefold level that lies clear of the other bands, so no split-off energy is given."]}, "run_times": {"this_property": ["r²SCAN single point, 2 runs (18 atoms): 15 s (32 k-points) and 26 s (108 k-points) on 4 vCPUs (Intel Xeon).", "r²SCAN single point with band energies, 2 runs (18 atoms, 32 k-points): 7 s (bands at 32 k-points) and 11 s (bands at 26 k-points) on 16 vCPUs.", "r²SCAN single point with band energies (18 atoms, 32 k-points, bands at 11 k-points): 22 s on 4 vCPUs (Intel Xeon).", "r²SCAN+SOC single point with band energies (18 atoms, 32 k-points, with a search for the band edges over many further k-points): 19 s on 16 vCPUs (Intel Xeon).", "Together these used 14 vCPU-minutes."]}}